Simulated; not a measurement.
{"formula": "RaMnF5", "space_group": "P2_12_12_1", "property": "relaxed structure and formation energy", "method": {"name": "r²SCAN+U (U = 1.7 eV on Mn)", "program": "dft", "known_error": "On oxides and halides with a U in our tests, it missed measured formation enthalpies by 0.03 eV per atom and volumes by 1% on average."}, "notes": ["DFT took every step of the relaxation. No distortion of lower symmetry was looked for, except any that an order of spins or orbitals brings, so the crystal may be unstable against one.", "The values with spin–orbit coupling rest on a further run, with no atom moved and the spins started along c. All the others leave it out.", "The hull is built from a list of measured and predicted phases of these elements, in the same method. Most of those were relaxed by a learned potential and then loosely by DFT, which in a few left the potential's cell as it was.", "The energies of the metals with a U, and of O₂, F₂ and Cl₂, each have a shift that is fitted to measured formation enthalpies.", "In our tests on fluorides of Cr and Co, the method favoured the metal's higher valence by about 0.2 eV per metal atom, which bears on the energy above the hull.", "A label such as F1 counts that element's sites, in the structure's order.", "The formation energy is relative to bcc Ra, Mn's fitted energy and F₂'s fitted energy.", "Rough estimates, from structures that learned potentials relaxed, put some other structures of this formula higher, and DFT didn't calculate them.", "Nearly all the compounds of Ra from which the hull is built are copies of like elements' compounds, so a missing competing phase is likelier than usual.", "Radium has no stable isotope, so this crystal is radioactive.", "In our tests on five chlorides and bromides, the gap in r²SCAN with a U was up to 1.5 eV too narrow. We have tested no fluoride, whose gap may be several eV too narrow.", "r²SCAN+U can choose the wrong magnetic order, or give one to a crystal that really has none."], "caution": "Some of these results are doubtful; see the notes after them.", "values": {"formation_energy_eV_per_atom": -3.428, "energy_above_hull_meV_per_atom": 0, "band_gap_eV": 1.95, "gap_is_direct": true, "least_direct_gap_eV": 1.95, "density_g_per_cm3": 5.93, "volume_Å3_per_atom": 15.03, "magnetic_order": "ferromagnetic", "kind_of_order_is_decided_in_this_method": false, "net_moment_μB_per_formula_unit": 4.0, "formation_energy_with_spin_orbit_eV_per_atom": -3.426, "band_gap_with_spin_orbit_eV": 1.95, "dimensions_of_bonding": 3, "is_polar": false, "nearest_neighbours_Å": {"Mn–F": 1.84, "Ra–F": 2.71}, "neighbours": {"Ra": "12 F at 2.71 to 3.14 Å [RaF₁₂ cuboctahedron]", "Mn": "6 F at 1.84 to 2.18 Å [MnF₆ octahedron, uneven bonds, angles 84 to 99°]", "F1": "1 Mn at 1.84 Å and 2 Ra at 2.83 and 2.86 Å", "F2": "2 Mn at 1.87 and 2.18 Å (137° apart) and 1 Ra at 2.93 Å", "F3, F4 and F5": "1 Mn at 1.86 to 2.07 Å and 3 Ra at 2.71 to 3.14 Å"}, "shortest_distances_of_other_pairs_Å": {"Ra–Mn": 3.64, "Mn–Mn": 3.77}, "lowest_mixture_of_other_formulas": [{"formula": "RaMnF6", "space_group": "R-3m", "share_of_atoms": 0.571, "formation_energy_eV_per_atom": -3.274, "structure_is_by_analogy": true}, {"formula": "RaMnF4", "space_group": "Cmc2_1", "share_of_atoms": 0.429, "formation_energy_eV_per_atom": -3.538, "structure_is_by_analogy": true}], "energy_above_that_mixture_meV_per_atom": -41}, "structure": {"cell": {"a": 4.925, "b": 5.933, "c": 14.403}, "sites": [["Ra", "4a", 0.2337, 0.1352, 0.1605], ["Mn", "4a", 0.1577, 0.1212, 0.4161], ["F", "4a", 0.0037, 0.895, 0.4859], ["F", "4a", 0.0529, 0.8717, 0.0001], ["F", "4a", 0.1412, 0.6254, 0.1632], ["F", "4a", 0.1965, 0.119, 0.8245], ["F", "4a", 0.2066, 0.6422, 0.8441]], "relaxed_in": "r²SCAN+U (U = 1.7 eV on Mn)", "before_relaxation": {"source": "a guess, made by putting other elements into another crystal's structure, with its cell estimated from like compounds, by learned potentials and a fit to DFT's volumes", "space_group": "P2_12_12_1", "cell": {"a": 4.83, "b": 5.811, "c": 14.162}, "sites": [["Ra", "4a", 0.2308, 0.131, 0.1617], ["Mn", "4a", 0.162, 0.1152, 0.4158], ["F", "4a", 0.0029, 0.8867, 0.4878], ["F", "4a", 0.0468, 0.875, 0.0023], ["F", "4a", 0.1442, 0.6183, 0.1647], ["F", "4a", 0.1927, 0.1291, 0.8227], ["F", "4a", 0.2013, 0.6432, 0.8411]]}}, "notes_on_the_results": {"notes": ["Through its 12 F, Ra shares faces with 2 Ra and 3 Mn, edges with 4 Ra and 1 Mn, and corners with 4 Ra and 2 Mn. Through its 6 F, Mn shares faces with 3 Ra, an edge with 1 Ra, and corners with 2 Ra and 2 Mn (Mn–F–Mn 137°).", "The relaxed crystal is itself among the listed phases, one built by analogy with a form of BaMnF₅.", "The magnetic order is undecided, since the lowest states are too close to rank with confidence.", "The gap depends on the order: in r²SCAN+U and on the same k-points, another state, with opposed spins and no net moment, has a gap that is 0.09 eV wider.", "Occupations of the d shells' natural orbitals, out of 1 for each spin, with U = 1.7 eV on Mn: Mn, majority 1.00 × 2, 0.99, 0.98, 0.37 and minority 0.21, 0.13, 0.08, 0.07, 0.06.", "The electrons with a U may settle in several states, and this is the lowest that a search found in this cell.", "The band gap is direct, at Γ. Both edges of the gap belong to the majority spin. The conduction bands are as low at a point near k = (0.23, 0, 0), to within 0.01 eV. Here k is in the reciprocal axes of the conventional cell."]}, "run_times": {"relaxation_and_ground_state": ["r²SCAN+U single point, 12 runs (28 atoms, spin-polarised): from 97 s (12 k-points, light settings) to 3.4 min (24 k-points) on 4 vCPUs (Intel Xeon), summing to 27 min.", "r²SCAN+U single point, 11 runs (spin-polarised): from 46 s (28 atoms, 18 k-points, light settings) to 7.0 min (28 atoms, 100 k-points) on 16 vCPUs (Intel Xeon), summing to 23 min.", "r²SCAN+U search for the lowest filling of the orbitals, 2 runs (28 atoms, 9 k-points, spin-polarised, light settings): 66 to 75 s each on 4 vCPUs (Intel Xeon).", "r²SCAN+U relaxation (28 atoms, 24 k-points, spin-polarised, 9 steps): 6.5 min on 16 vCPUs (Intel Xeon).", "r²SCAN+U single point with band energies, 3 runs (28 atoms, spin-polarised): from 98 s (18 k-points, bands at 20 k-points) to 3.9 min (100 k-points, bands at 11 k-points) on 16 vCPUs (Intel Xeon), summing to 9.4 min.", "r²SCAN+U+SOC single point with band energies (28 atoms, 18 k-points, bands at 20 k-points): 10 min on 16 vCPUs (Intel Xeon).", "Together these used 15 vCPU-hours."]}}